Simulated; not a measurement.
{"formula": "Fe3Cr2Sn(PO4)6", "space_group": "P1", "property": "plasma frequency and Fermi velocity", "method": {"name": "r²SCAN+U (U = 2.5 eV on Fe and 1 eV on Cr)", "program": "The DFT code and BoltzTraP2 26.3.1", "known_error": "In our tests on 28 metals, its plasma frequencies missed the measured ones by 13% in the median and were mostly too high, most of all in the magnets Fe and FeSn, at 1.7 and 2.6 times the measured."}, "notes": ["BoltzTraP2 interpolated the bands from 666 irreducible k-points. The sums over the Fermi surface are at 300 K, without spin–orbit coupling. The plasma frequency is Drude's, unscreened. All electrons are taken to have one mean free path λ, which isn't calculated. Correlations that make electrons heavier are left out.", "These figures depend on the U, and this method can leave a real Mott insulator metallic.", "These are the figures of the magnetic order that is given, and can change much with that order.", "The remaining notes are on the crystal's structure and ground state.", "r²SCAN+U can choose the wrong magnetic order, or give one to a crystal that really has none.", "With a U, an order of the d orbitals can distort a crystal far more than it really does."], "caution": "Some of these results are doubtful; see the notes after them.", "structure": {"cell": {"a": 8.366, "b": 8.449, "c": 8.542, "alpha": 60.73, "beta": 61.06, "gamma": 61.51}, "sites": [["Fe", "1a", 0, 0, 0], ["Fe", "1a", 0.2129, 0.2087, 0.2015], ["Fe", "1a", 0.5011, 0.5004, 0.5025], ["Cr", "1a", 0.3566, 0.3545, 0.3518], ["Cr", "1a", 0.8595, 0.8584, 0.8578], ["Sn", "1a", 0.7157, 0.7125, 0.7069], ["P", "1a", 0.1149, 0.8, 0.386], ["P", "1a", 0.3046, 0.6033, 0.9026], ["P", "1a", 0.4036, 0.1078, 0.8052], ["P", "1a", 0.6013, 0.9123, 0.3121], ["P", "1a", 0.8096, 0.3971, 0.1054], ["P", "1a", 0.907, 0.306, 0.6006], ["O", "1a", 0.0401, 0.8338, 0.2398], ["O", "1a", 0.1053, 0.7588, 0.9201], ["O", "1a", 0.1063, 0.2985, 0.442], ["O", "1a", 0.1852, 0.9589, 0.3367], ["O", "1a", 0.2507, 0.0298, 0.8539], ["O", "1a", 0.2743, 0.6005, 0.4036], ["O", "1a", 0.2982, 0.4447, 0.1007], ["O", "1a", 0.35, 0.5352, 0.7474], ["O", "1a", 0.3679, 0.1773, 0.9556], ["O", "1a", 0.4146, 0.2642, 0.605], ["O", "1a", 0.4395, 0.1098, 0.2988], ["O", "1a", 0.4598, 0.6781, 0.8609], ["O", "1a", 0.5338, 0.7485, 0.3696], ["O", "1a", 0.6084, 0.4099, 0.2616], ["O", "1a", 0.6093, 0.9516, 0.7877], ["O", "1a", 0.6693, 0.8859, 0.4626], ["O", "1a", 0.7493, 0.3492, 0.5326], ["O", "1a", 0.7556, 0.9287, 0.1167], ["O", "1a", 0.7949, 0.5999, 0.9462], ["O", "1a", 0.8558, 0.2457, 0.0314], ["O", "1a", 0.8655, 0.4611, 0.6706], ["O", "1a", 0.9222, 0.1095, 0.7597], ["O", "1a", 0.9616, 0.7839, 0.5872], ["O", "1a", 0.9638, 0.3614, 0.1739]], "relaxed_in": "r²SCAN+U (U = 2.5 eV on Fe and 1 eV on Cr)", "starting_structure": "a calculated one from the Materials Project"}, "values": {"plasma_frequency_eV": 0.31, "rms_fermi_velocity_1e5_m_per_s": 0.42, "resistivity_times_mean_free_path_1e-16_ohm_m2": 243, "lowest_plasma_frequency_eV": 0.14, "highest_plasma_frequency_eV": 0.48, "resistivity_times_mean_free_path_along_best_axis_1e-16_ohm_m2": 113, "resistivity_times_mean_free_path_along_worst_axis_1e-16_ohm_m2": 986, "spin_polarisation_of_current_percent": -56}, "ground_state": {"method": "r²SCAN+U", "program": "dft", "energy_above_hull_meV_per_atom": 71, "magnetic_order": "ferrimagnetic", "kind_of_order_is_decided_in_this_method": false}, "notes_on_the_results": {"notes": ["The plasma frequency is 0.48 eV at 5° from c, 0.20 at 18° from [11−1] and 0.14 at 18° from the normal to the bc plane, with a root mean square of 0.31.", "The resistivity times λ is 113 × 10⁻¹⁶ Ω m² at 6° from c, 408 at 26° from [01−1] and 986 at 8° from the normal to the bc plane, with a harmonic mean of 243.", "The mean plasma frequency is 0.15 eV for the majority spin and 0.28 eV for the minority spin, which add in squares. In these sums the two spins have 0.14 and 0.11 states per eV and atom, with root-mean-square velocities of 0.27 and 0.56 × 10⁵ m/s. With one relaxation time, the current's spin polarisation is 56%, in favour of the minority spin.", "A plasma frequency under 0.2 eV may be mostly the k-mesh's noise.", "The remaining notes are on the crystal's structure and ground state.", "The crystal's relaxation began in space group R3 with 36 atoms in the primitive cell, and didn't keep that symmetry.", "The magnetic order is undecided, since the lowest states are too close to rank with confidence.", "The ground state's Fermi level lies less than 0.1 eV above a gap of about 1.4 eV, with 1 electron between them for every 36 atoms.", "The crystal comes out as a metal with its U, which suits insulators: a U favours moments, and an order of charges or orbitals that would open a gap can be missed."]}, "run_times": {"this_property": ["r²SCAN+U single point with band energies, 6 runs (36 atoms, 6×6×6 k-mesh, spin-polarised): from 4.1 min (bands at 112 k-points) to 8.3 min (bands at 320 k-points) on 16 vCPUs (AMD EPYC), summing to 41 min.", "BoltzTraP2, band interpolation and Boltzmann transport, 3 runs (36 atoms, 3 bands): from 2 s (112 irreducible k-points) to 3 s (666 irreducible k-points) on 4 vCPUs (Intel Xeon), summing to 7 s.", "Together these used 11 vCPU-hours."]}}